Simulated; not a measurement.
{"formula": "CaYb2SbBr3", "space_group": "P4/mmm", "property": "relaxed structure and formation energy", "method": {"name": "r²SCAN+rVV10", "program": "our DFT code", "known_error": "On compounds with a large volume per atom in our tests, it missed measured formation enthalpies by 0.06 eV per atom and volumes by 1.7% on average. Its competing phases and elements may have used any of our builds. Put on one zero, their energies agreed within 0.13 meV per atom in nine of ten, but about one magnetic run in fifty ended in another state."}, "notes": ["A learned potential took the relaxation's first steps, and DFT finished it. No distortion of lower symmetry was looked for, except any that an order of spins or orbitals brings, so the crystal may be unstable against one.", "The hull is built from a list of measured and predicted phases of these elements, in the same method. Most of those were relaxed by a learned potential and then loosely by DFT, which in a few left the potential's cell as it was.", "A label such as Br1 counts that element's sites, in the structure's order.", "Our list of phases has no other structure of this formula, so none was compared.", "r²SCAN binds trivalent Yb too weakly, by about 0.6 eV for each Yb atom beyond its usual error, and divalent YbCl₂ by 0.4, in our tests against measurement."], "caution": "Some of these results are doubtful; see the notes after them.", "structure": {"cell": {"a": 6.017, "c": 6.017}, "sites": [["Ca", "1a", 0, 0, 0], ["Yb", "2e", 0, 0.5, 0.5], ["Sb", "1b", 0, 0, 0.5], ["Br", "1d", 0.5, 0.5, 0.5], ["Br", "2f", 0, 0.5, 0]], "relaxed_in": "r²SCAN+rVV10", "before_relaxation": {"source": "a calculated one from the Open Quantum Materials Database", "space_group": "P4/mmm", "cell": {"a": 6.091, "c": 6.049}, "sites": [["Ca", "1a", 0, 0, 0], ["Yb", "2e", 0, 0.5, 0.5], ["Sb", "1b", 0, 0, 0.5], ["Br", "1d", 0.5, 0.5, 0.5], ["Br", "2f", 0, 0.5, 0]]}}, "values": {"formation_energy_eV_per_atom": -1.859, "energy_above_hull_meV_per_atom": 31, "cohesive_energy_eV_per_atom": 3.85, "band_gap_eV": 0.08, "gap_is_direct": true, "least_direct_gap_eV": 0.08, "density_g_per_cm3": 5.7, "volume_Å3_per_atom": 31.12, "magnetic_order": "none", "formation_energy_with_spin_orbit_eV_per_atom": -1.83, "band_gap_with_spin_orbit_eV": 0.0, "states_at_fermi_level_with_spin_orbit_per_eV_per_atom": null, "dimensions_of_bonding": 3, "is_polar": false, "nearest_neighbours_Å": {"Ca–Br": 3.01, "Yb–Br": 3.01, "Yb–Sb": 3.01}, "neighbours": {"Ca": "4 Br at 3.01 Å and 2 Sb at 3.01 Å", "Yb": "2 Sb at 3.01 Å and 4 Br at 3.01 Å", "Sb": "4 Yb at 3.01 Å and 2 Ca at 3.01 Å", "Br1": "4 Yb at 3.01 Å", "Br2": "2 Ca at 3.01 Å and 2 Yb at 3.01 Å"}, "lowest_mixture_of_other_formulas": [{"formula": "Yb5Sb3Br", "space_group": "P6_3/mcm", "share_of_atoms": 0.429, "formation_energy_eV_per_atom": -1.385, "structure_is_by_analogy": true}, {"formula": "CaBr2", "space_group": "R-3m", "share_of_atoms": 0.429, "formation_energy_eV_per_atom": -2.298, "structure_is_from": "Alexandria"}, {"formula": "YbBr2", "space_group": "P-3m1", "share_of_atoms": 0.143, "formation_energy_eV_per_atom": -2.183, "structure_is_by_analogy": true}], "energy_above_that_mixture_meV_per_atom": 31}, "notes_on_the_results": {"notes": ["The values with spin–orbit coupling rest on a further run, with no atom moved. All the others leave it out. In our tests on six compounds, our DFT code and VASP differed by 0.01 eV per atom on average in the coupling's effect on the formation energy. The states vary steeply with energy near the Fermi level, so their average can be far from the density at that level itself.", "With a gap as narrow as this crystal's, r²SCAN+rVV10 can put the wrong valley lowest, as it does in Ge.", "Through its 4 Br, Ca shares corners with 4 Ca (Ca–Br–Ca 180°) and 8 Yb. Through its 4 Br, Yb shares corners with 4 Ca and 8 Yb (Yb–Br–Yb 90 to 180°). That count leaves out Sb.", "The formation energy is relative to fcc Ca, fcc Yb, rhombohedral Sb and solid Br₂.", "The CaBr₂ in the mixture lies 7 meV per atom below a measured form, which is in space group Pnnm (COD 4031227).", "No moments survive from a start with parallel spins.", "The band gap is direct, at Γ. r²SCAN puts ytterbium's filled 4f states too high, so the real gap may be much wider than r²SCAN's.", "With spin–orbit coupling it has no gap, as the valence and conduction bands overlap by at least 0.05 eV."]}, "run_times": {"relaxation_and_ground_state": ["The learned potential PET-MAD, first guess at the structure, which DFT may not use (7 atoms): 17 s on 4 vCPUs (AMD EPYC).", "Our DFT code, r²SCAN+rVV10 single point, 4 runs (7 atoms): from 11 s (128 k-points) to 27 s (392 k-points) on 4 vCPUs (Intel Xeon), summing to 64 s.", "Our DFT code, r²SCAN+rVV10 relaxation (7 atoms, 5×5×5 k-mesh, 5 steps): 15 s on 4 vCPUs (Intel Xeon).", "Our DFT code, r²SCAN+rVV10 relaxation (7 atoms, 180 k-points, 2 steps): 10 s on 16 vCPUs (Intel Xeon).", "Our DFT code, r²SCAN+rVV10 single point (7 atoms, 128 k-points, spin-polarised, light settings): 67 s on 4 vCPUs (Intel Xeon).", "Our DFT code, r²SCAN+rVV10 single point with band energies (7 atoms, 200 k-points, bands at 123 k-points): 8 s on 16 vCPUs (Intel Xeon).", "Our DFT code, r²SCAN+rVV10 single point with band energies, 2 runs (7 atoms, 200 k-points): 13 s (bands at 17 k-points) and 21 s (bands at 3 k-points) on 4 vCPUs (Intel Xeon).", "Our DFT code, r²SCAN+rVV10+SOC single point with band energies (7 atoms, 128 k-points, bands at 9 k-points): 11 s on 16 vCPUs (Intel Xeon).", "Our DFT code, r²SCAN+rVV10+SOC single point with density of states (7 atoms, 5×5×5 k-mesh, 10×10×10 k-mesh for the density of states): 47 s on 16 vCPUs (Intel Xeon).", "Together these used 33 vCPU-minutes."]}}